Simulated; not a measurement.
{"formula": "BaNd2CoS5", "space_group": "I4/mcm", "property": "surface energy and band edges", "of": {"face": "(1 0 2)", "termination": "Nd, with S at 0.20 Å beneath it as cut"}, "method": {"name": "r²SCAN on a slab, with HSE06 for the band edges that are marked so", "program": "our DFT code", "known_error": "Magnets with a gap are untested, and on ten faces of other crystals ionisation energies were on average 0.8 eV too low in r²SCAN and 0.4 eV off in HSE06, and up to 1.7 and 1.1 too low."}, "notes": ["The slab was started in the crystal's magnetic order, and no other was tried at the face.", "The moments are sizes, for each element's outermost atoms, however deep those lie. Each is within a sphere whose radius is about 0.4 of its atom's shortest bond, so a change in that bond at the face changes the value by that alone.", "The cut breaks 9.8 Nd–S (2.80 to 3.05 Å), 7.3 Ba–S (3.39 Å) and 2.4 Co–S (2.25 Å) bonds per nm², for the two new faces together.", "The slab's atoms weren't shaken in DFT, so any distortion that orders the orbitals at the face may have been missed. In our tests with a U on six faces whose ions have a choice of orbitals, shaking lowered two surface energies, by 12 and 23%.", "The band edges leave out the 4f levels of Nd, which may really lie in the gap and set the ionisation energy or the affinity.", "The slab is bare and stoichiometric. A learned potential (PET-OMat) chose its cut and starting positions, from which r²SCAN relaxed it, with its middle held. A reconstruction may have been missed.", "The remaining notes are on the crystal's structure and ground state.", "Nd is calculated as trivalent, with its 4f electrons held in the core, so their moment and levels are left out. Its PAW file is pslibrary's, regenerated with an added f projector that was set by agreement with VASP.", "r²SCAN can choose the wrong magnetic order, or give one to a crystal that really has none."], "caution": "The crystal's structure or ground state is in some doubt; see the notes after the results.", "values": {"surface_energy_J_per_m2": 0.69, "ionisation_energy_eV": 4.9, "electron_affinity_eV": 3.82, "ionisation_energy_hse06_eV": 5.48, "electron_affinity_hse06_eV": 3.22, "gap_at_face_eV": 1.08, "tensile_surface_stress_averaged_over_directions_N_per_m": 0.3, "outer_atoms_move_out_from_slab_middle_A": {"Nd": -0.38}, "moment_within_spheres_of_topmost_atoms_μB": {"Co": 2.26}, "their_moment_within_spheres_in_the_crystal_μB": {"Co": 2.26}}, "structure": {"cell": {"a": 7.869, "c": 13.562}, "sites": [["Ba", "4a", 0, 0, 0.25], ["Nd", "8h", 0.163, 0.663, 0], ["Co", "4b", 0, 0.5, 0.25], ["S", "4c", 0, 0, 0], ["S", "16l", 0.1464, 0.6464, 0.3647]], "relaxed_in": "r²SCAN", "starting_structure": "a measured one from the Crystallography Open Database", "slab": {"atoms": 108, "thickness_A": 15.4, "surface_cell": {"a": 7.87, "b": 20.78, "gamma": 90.0}}}, "ground_state": {"method": "r²SCAN", "program": "our DFT code", "energy_above_hull_meV_per_atom": 5, "magnetic_order_without_4f_moments": "antiferromagnetic"}, "notes_on_the_results": {"notes": ["The remaining notes are on the crystal's structure and ground state.", "Without a U, the gap in r²SCAN of a compound with moments on an open d shell can be several times too narrow."]}, "run_times": {"this_property": ["The learned potential PET-OMat, first guess at the structure, which DFT may not use (18 atoms): 12 s on 4 vCPUs (AMD EPYC).", "The learned potential PET-OMat, screening and relaxations of candidate slabs, 4 runs (at most 96 atoms): from 62 s (1 face) to 4.3 min (12 faces) on 16 vCPUs (AMD EPYC), summing to 8.1 min.", "Our DFT code, r²SCAN relaxation in a fixed cell, 8 runs (spin-polarised, cell with vacuum): from 69 s (36 atoms, 9 k-points, 5 steps) to 13 min (108 atoms, 6 k-points, 6 steps) on 16 vCPUs, summing to 51 min.", "Our DFT code, r²SCAN single point, 15 runs (spin-polarised): from 73 s (36 atoms, 40 k-points) to 14 min (108 atoms, 8 k-points, cell with vacuum) on 16 vCPUs, summing to 70 min.", "Our DFT code, r²SCAN single point, 3 runs (18 atoms, spin-polarised): from 83 s (36 k-points) to 2.2 min (80 k-points) on 4 vCPUs (Intel Xeon), summing to 5.1 min.", "Our DFT code, r²SCAN single point with band energies, 4 runs (spin-polarised, cell with vacuum): from 4.8 min (108 atoms, 3 k-points, bands at 10 k-points) to 29 min (108 atoms, 8 k-points, bands at 17 k-points) on 16 vCPUs, summing to 62 min.", "Our DFT code, r²SCAN single point with band energies (18 atoms, 16 k-points, bands at 1 k-point, spin-polarised): 31 s on 4 vCPUs (Intel Xeon).", "Our DFT code, HSE06 single point with band energies (18 atoms, 16 k-points, bands at 4 k-points, spin-polarised): 6.2 min on 16 vCPUs (Intel Xeon).", "Our DFT code, HSE06 single point (72 atoms, 2 k-points, spin-polarised, cell with vacuum): 3.1 h on 32 vCPUs (Intel Xeon).", "Our DFT code, HSE06 single point (36 atoms, 9 k-points, spin-polarised, cell with vacuum): 4.1 h on 16 vCPUs (Intel Xeon).", "Our DFT code, HSE06 single point, out of memory, 2 runs (72 atoms, spin-polarised, cell with vacuum): 19 s (4 k-points) and 90 s (6 k-points) on 16 vCPUs (Intel Xeon).", "Together these used 219 vCPU-hours.", "These runs were for 4 cuts of its faces together."]}}